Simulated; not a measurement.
{"formula": "CaZn7O8", "space_group": "P3m1", "property": "band gap under pressure", "method": {"name": "r²SCAN, from cells of slightly less and more volume with the shape and atoms relaxed, at 0 K", "program": "dft", "known_error": "In our tests of r²SCAN on nine mostly stiff crystals without moments, the gap's dE/d ln V was on average 1.0 eV from the measured one and its dE/dP 7 meV per GPa, though a soft crystal's error per GPa can be many times that."}, "notes": ["The remaining notes are on the crystal's structure and ground state.", "The gap of an oxide of Zn, Cd, In or tetravalent Sn in r²SCAN is often half the real one."], "values": {"gap_slope_with_pressure_meV_per_GPa": 12.9, "gap_slope_with_log_volume_eV": -1.76, "least_direct_gap_slope_with_log_volume_eV": null, "hydrostatic_bulk_modulus_GPa": 137}, "structure": {"cell": {"a": 6.603, "c": 5.249}, "sites": [["Ca", "1a", 0, 0, 0], ["Zn", "1b", "1/3", "2/3", 0.4979], ["Zn", "3d", 0.5001, 0.4999, 0.9969], ["Zn", "3d", 0.8285, 0.1715, 0.5015], ["O", "1a", 0, 0, 0.4311], ["O", "1b", "1/3", "2/3", 0.88], ["O", "3d", 0.4987, 0.5013, 0.3769], ["O", "3d", 0.8196, 0.1804, 0.8735]], "relaxed_in": "r²SCAN", "starting_structure": "a calculated one, made by putting other elements into a structure from the Materials Project or the Crystallography Open Database and relaxing it with the learned potential PET-OMat"}, "ground_state": {"method": "r²SCAN", "program": "dft", "energy_above_hull_meV_per_atom": 39, "band_gap_eV": 1.55, "magnetic_order": "none"}, "notes_on_the_results": {"notes": ["With 2% less and more volume (steps of 0.02 in ln V), and the shape and atoms relaxed, the pressure changes by +2.85 and −2.61 GPa, which is a bulk modulus of 137 GPa. Each 1% of volume changes a by 0.32% and c by 0.37%.", "The r²SCAN gap changes by +35 meV when squeezed and by −35 meV when stretched, so dE/d ln V is −1.76 eV and dE/dP is 12.9 meV per GPa.", "The least direct gap is given no slope, since the cell folds the bands of a smaller one."]}, "run_times": {"this_property": ["r²SCAN relaxation in a fixed cell, 5 runs (16 atoms, 243 k-points): from 10 s (2 steps) to 20 s (4 steps) on 16 vCPUs (AMD EPYC), summing to 71 s.", "r²SCAN single point with band energies, 3 runs (16 atoms, 60 k-points, bands at 50 k-points): 17 to 24 s each on 4 vCPUs (AMD EPYC), summing to 64 s.", "Together these used 23 vCPU-minutes."]}}